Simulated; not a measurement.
{"formula": "Zn2MnV3O8", "space_group": "C2/m", "property": "refractive index and optical absorption", "method": {"name": "r²SCAN+U by independent particles, moved to HSE06's gap, without excitons, local fields, phonons or spin–orbit coupling", "program": "dft", "known_error": "We have no test on magnets, and in our tests on 54 other crystals with direct gaps over 1.2 eV, it missed the refractive index measured below the gap by 3% on average."}, "notes": ["HSE06 can hold up moments and open a false gap in a compound that is really a metal, as many with one d electron or a mixed valence are.", "The onsets share the error of HSE06's gap. In our tests on 44 magnetic insulators of 3d metals, HSE06 missed the measured gap, mostly an edge of absorption, by 0.7 eV on average, and was usually too wide.", "Coordinates of k are in the reciprocal axes of the conventional cell.", "The remaining notes are on the crystal's structure and ground state.", "In our tests on oxides, the gap in r²SCAN with a U missed measured ones by 0.5 eV on average, and was about as often too wide as too narrow.", "r²SCAN+U can choose the wrong magnetic order, or give one to a crystal that really has none."], "caution": "Some of these results are doubtful; see the notes after them.", "structure": {"cell": {"a": 10.347, "b": 5.896, "c": 5.89, "beta": 123.73}, "sites": [["Zn", "4i", 0.3786, 0, 0.123], ["Mn", "2a", 0, 0, 0], ["V", "2c", 0, 0, 0.5], ["V", "4f", 0.25, 0.25, 0.5], ["O", "4i", 0.2329, 0, 0.7216], ["O", "4i", 0.2565, 0, 0.284], ["O", "8j", 0.013, 0.2276, 0.253]], "relaxed_in": "r²SCAN+U (U = 1.7 eV on Mn and 1 eV on V)", "starting_structure": "a guess, made by putting other elements into another crystal's structure, and relaxing or resizing it with learned potentials"}, "values": {"refractive_index_at_long_wavelengths": 2.23, "electronic_permittivity": 4.97, "refractive_index_at_589_nm": 2.62, "refractive_index_at_589_nm_by_polarisation": {"at 10° from a": 2.27, "at 24° from c": 2.66, "along b": 2.9}, "birefringence_at_long_wavelengths": 0.2, "birefringence_at_589_nm": 0.631, "abbe_number": null, "onset_of_direct_absorption_at_1_per_μm_eV": 2.0, "onset_above_band_gap_eV": 0.02, "onset_of_direct_absorption_at_10_per_μm_eV": 2.45, "direct_absorption_at_589_nm_per_μm": 7.1, "efficiency_of_an_ideal_solar_cell_0.5_μm_thick_by_direct_absorption_percent": 22.3}, "ground_state": {"method": "r²SCAN+U", "program": "dft", "energy_above_hull_meV_per_atom": 11, "magnetic_order": "ferrimagnetic"}, "notes_on_the_results": {"notes": ["Every transition is moved up by 1.39 eV, which makes the least direct gap 2.00 eV, as in HSE06. That is also its band gap, to within 0.02 eV.", "The transition across r²SCAN+U's least direct gap, at a point near k = (0.97, 0.48, −0.5), is weak: its Kane energy 2|p|²/m is 0.10 eV, as a mean over polarisations. No transition at that point up to 3.0 eV higher has a mean Kane energy of 1 eV.", "Some polarisation reaches 1 per μm at 2.00 eV, and at 2.25 eV all of them do, a spread of 0.25 eV. The first polarisation lies at 8° from c and the last at 24° from a, 72° apart.", "Up to 9 eV, the mean ε₂, smoothed, has a peak of 3.3 at 3.0 eV.", "Light of 589 nm lies above the direct gap, so the index there is the real part of a complex one, which we haven't tested and which can change fast with the wavelength. The mean index doesn't rise from 656 nm to 486, where it is 2.47 and 2.33, so it has no Abbe number.", "Sunlight (AM1.5G) offers 15.0 mA/cm² above the band gap of 1.98 eV, of which a film 500 nm thick on a mirror, with no reflection at its front, absorbs 14.4. With only the radiative loss of a perfect absorber with that gap, a film's efficiency would be 22.3%. That is as uncertain as the absorption near the edge.", "The shift exceeds the gap that it corrects, so the strength of the absorption near the edge is uncertain. Where that absorption is strong, the index is uncertain too, even at long wavelengths. In a magnet one shift for all transitions is crude, and those within an ion's own shell, which colour many such crystals, are missing."]}, "run_times": {"this_property": ["HSE06 single point with band energies (14 atoms, 48 k-points, bands at 5 k-points, spin-polarised): 55 s on 16 vCPUs (AMD EPYC).", "r²SCAN+U single point with independent-particle optics, 2 runs (14 atoms, 245 k-points, spin-polarised): 47 s (1 k-point for the optics, 38 empty bands) and 8.7 min (56 empty bands) on 16 vCPUs (AMD EPYC).", "Together these used 2.8 vCPU-hours."]}}